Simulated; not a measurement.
{"formula": "NiTh5Se4", "space_group": "I4/m", "property": "optical response and colour of a metal", "method": {"name": "r²SCAN+rVV10", "program": "dft", "known_error": "In our tests on 21 metals, its reflectance near 633 nm missed the measured one by 4 percentage points in the median, but by 19 to 28 in copper, TiN and AuAl₂, and in an earlier test by 38 in VN."}, "notes": ["The spectrum is that of independent particles, without local fields or spin–orbit coupling. The free electrons' damping isn't calculated, but taken as 0.1 eV. The transitions between bands are smeared by 0.1 eV, and their lifetimes, which would smooth peaks and dips, are left out.", "A reflectance is a flat surface's at normal incidence, and the colour is that of its mirror reflection in daylight. They and ε are means over polarisations. The film is free-standing and has that mean ε, and the sunlight is AM1.5G. The sphere is far smaller than the wavelength, and a value for a range is a mean over photon energy. The dip is the lowest clear local minimum from 390 to 750 nm, and its place is only rough.", "The lowest plasmon is taken as the first energy at which ε₁ rises through zero with an ε₂ under 2, or under 5 if that zero is sharp. The strongest peak of energy loss can lie far higher. Over 8 eV ε₁ often grazes zero, so the plasmon can be many eV wide, and another zero could have counted. Its energy hasn't been tested against measurement."], "values": {"unscreened_plasma_energy_of_free_electrons_eV": 2.64, "least_unscreened_plasma_energy_over_polarisations_eV": 2.26, "polarisation_of_plasmon_and_onset": "along c", "lowest_plasmon_eV": 13.54, "interband_onset_eV": null, "reflectance_percent": {"450 nm": 28, "550 nm": 44, "633 nm": 54, "650 nm": 56}, "permittivity_at_633_nm": {"ε1": -4.9, "ε2": 9.9}, "dip_in_reflectance": {"wavelength_nm": 430, "reflectance_percent": 27}, "interband_ε2": {"0.5 eV": 66, "0.75 eV": 36, "1 eV": 34, "1.25 eV": 26, "1.5 eV": 18, "2 eV": 9.3, "3 eV": 5.9, "5 eV": 8.7}, "plasmonic_quality_−ε1/ε2_at_633_nm": 0.5, "colour_CIELAB": {"L*": 72, "a*": 7, "b*": 21, "C*": 22}, "sunlight_absorbed_by_an_opaque_piece_percent": 46, "daylight_through_a_10_nm_film_percent": 51, "width_of_hyperbolic_range_eV": 0.0, "absorption_of_a_small_sphere_in_water_um2_per_um3": {"400 to 700 nm": 26, "700 to 1350 nm": 6.7}, "mean_interband_ε2_from_800_to_2500_nm": 33}, "structure": {"cell": {"a": 9.371, "c": 5.908}, "sites": [["Ni", "2a", 0, 0, 0], ["Th", "2b", 0, 0, 0.5], ["Th", "8h", 0.0994, 0.2804, 0], ["Se", "8h", 0.1931, 0.5917, 0]], "relaxed_in": "r²SCAN+rVV10", "starting_structure": "a calculated one from the Alexandria database"}, "ground_state": {"method": "r²SCAN+rVV10", "program": "dft", "energy_above_hull_meV_per_atom": 0, "magnetic_order": "none"}, "notes_on_the_results": {"notes": ["The free electrons' plasma energy is 2.64 eV (2.3 across c and 3.3 along c). The plasmon is given for light polarised along c, where the crystal conducts best. That polarisation's ε₁ first rises through zero at 0.83 eV, but with an ε₂ of 32 that is too damped to count as a plasmon. The lowest zero that is sharp, or has little loss, is the plasmon at 13.54 eV.", "Up to 8 eV, the mean ε₂ of the transitions between bands has a local peak of 11 at 5.8 eV. For light polarised along c, the ε₂ of the transitions between bands is already over 1 at 0.3 eV, the lowest energy that is looked at, so no onset is given. A clear window, in which it stays under 1 just above the plasmon, is looked for only where the plasmon lies under 5 eV.", "At 633 nm, depending on the polarisation, it reflects 52% across c and 60% along c, a contrast of 9 points by the unrounded values.", "Between 0.5 and 5 eV, a small sphere of it in water absorbs with its most prominent peak at 2.28 eV, where its cross-section for each volume is 36 μm² per μm³ and ε is −1.1 + 5.4i for the polarisation that absorbs most. The sphere's plasmon needs ε₁ near −3.5 and a small ε₂.", "From 2.35 eV to 2.76 eV, ε₁ is negative for one polarisation and positive for another, and that is the widest of several such stretches. But to count as hyperbolic it has to be larger in size than ε₂ in both, and no such range is 0.05 eV wide. Within that stretch it comes nearest at 2.46 eV, where ε is 1.8 + 4.9i across c and −2.2 + 5.9i along c."]}, "run_times": {"this_property": ["r²SCAN+rVV10 single point with independent-particle optics (10 atoms, 256 k-points, 128-point k-mesh for the optics, 210 bands, k·p interpolation between the k-points): 4.2 min on 4 vCPUs (Intel Xeon)."]}}